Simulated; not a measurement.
{"formula": "HfSi", "space_group": "Cmcm", "property": "plasma frequency and Fermi velocity", "method": {"name": "r²SCAN", "program": "The DFT code and BoltzTraP2 26.3.1", "known_error": "In our tests on 28 metals, its plasma frequencies missed the measured ones by 13% in the median and were mostly too high, most of all in the magnets Fe and FeSn, at 1.7 and 2.6 times the measured."}, "notes": ["BoltzTraP2 interpolated the bands from 3406 irreducible k-points. The sums over the Fermi surface are at 300 K, without spin–orbit coupling. The plasma frequency is Drude's, unscreened. All electrons are taken to have one mean free path λ, which isn't calculated. Correlations that make electrons heavier are left out."], "values": {"plasma_frequency_eV": 3.84, "rms_fermi_velocity_1e5_m_per_s": 6.67, "resistivity_times_mean_free_path_1e-16_ohm_m2": 23.2, "lowest_plasma_frequency_eV": 3.62, "highest_plasma_frequency_eV": 4.12, "resistivity_times_mean_free_path_along_best_axis_1e-16_ohm_m2": 22.1, "resistivity_times_mean_free_path_along_worst_axis_1e-16_ohm_m2": 24.6}, "structure": {"cell": {"a": 3.695, "b": 9.798, "c": 3.727}, "sites": [["Hf", "4c", 0, 0.146, 0.25], ["Si", "4c", 0, 0.4213, 0.25]], "relaxed_in": "r²SCAN", "starting_structure": "a calculated one from the Alexandria database"}, "ground_state": {"method": "r²SCAN", "program": "dft", "energy_above_hull_meV_per_atom": 0, "magnetic_order": "none"}, "notes_on_the_results": {"notes": ["The plasma frequency is 4.12 eV along c, 3.75 along b and 3.62 along a, with a root mean square of 3.84.", "The resistivity times λ is 22.1 × 10⁻¹⁶ Ω m² along c, 23.2 along b and 24.6 along a, with a harmonic mean of 23.2."]}, "run_times": {"this_property": ["r²SCAN single point with band energies, 5 runs (4 atoms, 672 k-points): from 11 s (bands at 192 k-points) to 14 s (bands at 320 k-points) on 4 vCPUs (AMD EPYC), summing to 60 s.", "r²SCAN single point with band energies, 2 runs (4 atoms, 672 k-points): 7 s (bands at 1,283 k-points) and 16 s (bands at 3,406 k-points) on 16 vCPUs (AMD EPYC).", "BoltzTraP2, band interpolation and Boltzmann transport, 3 runs (4 atoms, 4 bands): from 9 s (192 irreducible k-points) to 12 s (1,283 irreducible k-points) on 4 vCPUs (Intel Xeon), summing to 31 s.", "BoltzTraP2, band interpolation and Boltzmann transport (4 atoms, 4 bands, 3,406 irreducible k-points): 34 s on 32 vCPUs (AMD EPYC).", "Together these used 30 vCPU-minutes."]}}